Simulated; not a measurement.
{"formula": "PtAsTe", "space_group": "P2_13", "property": "band gap", "method": {"name": "HSE06, without phonons or spin–orbit coupling", "program": "dft", "known_error": "In our tests HSE06 closed several narrow gaps, of up to 0.3 eV, and an optical one of 0.75 eV. A zero can also be false where the real crystal has a lower symmetry."}, "notes": ["The calculation keeps the crystal's symmetry, so it could miss a gap that needs orbitals or charges to order, or atoms to pair."], "values": {"band_gap_eV": 0.0, "band_gap_with_spin_orbit_eV": null}, "structure": {"cell": {"a": 6.364}, "sites": [["Pt", "4a", 0.2652, 0.2652, 0.2652], ["As", "4a", 0.8701, 0.8701, 0.8701], ["Te", "4a", 0.6264, 0.6264, 0.6264]], "relaxed_in": "r²SCAN", "starting_structure": "a calculated one from the Alexandria database"}, "ground_state": {"method": "r²SCAN", "program": "dft", "energy_above_hull_meV_per_atom": 136, "band_gap_eV": 0.0, "band_gap_with_spin_orbit_eV": 0.0, "magnetic_order": "none"}, "notes_on_the_results": {"notes": ["HSE06 with spin–orbit coupling wasn't run, since so plain a metal would have no gap with it either."]}, "run_times": {"this_property": ["HSE06 single point with band energies (12 atoms, 54 k-points, bands at 4 k-points): 56 s on 16 vCPUs (Intel Xeon).", "HSE06 single point (12 atoms, 54 k-points): 32 s on 16 vCPUs (Intel Xeon).", "Together these used 23 vCPU-minutes."]}}